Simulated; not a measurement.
{"material": "amorphous In₇₂Si₂₂Ge₆ oxide", "nominal_atomic_percent": {"Ge": 2.27, "In": 27.27, "O": 62.12, "Si": 8.33}, "how_its_cells_were_made": "The learned potential PET-MAD-S 1.6 cooled 6 melts of about 102 atoms (starting temperature 3400 to 4400 K) at 74 to 96 K/ps, with its pressure corrected to DFT's, to 45% of their starting temperature, and then to 300 K in a few ps. VASP, in r²SCAN+rVV10 without spin, then relaxed each glass's atoms and volume at 0 K. Springs kept the hot anions from pairing. So fast a quench leaves more disorder than a real glass has, and the composition may really crystallise or unmix.", "cell": "Number 2 of 6. One cell's values scatter about the glass's.", "atoms_in_the_cell": {"Ge": 3, "In": 28, "O": 64, "Si": 8}, "structure": {"method": "A learned potential's quench, last relaxed in r²SCAN+rVV10 by our DFT code.", "cubic_cell_side_angstrom": 11.055, "positions_angstrom": {"Ge": [[5.8, 2.24, 1.95], [10.15, 2.83, 1.51], [8.91, 5.89, 1.97]], "In": [[3.83, 1.08, 4.5], [5.06, 9.8, 1.13], [9.31, 0.04, 6.65], [5.13, 6.31, 1.32], [6.58, 4.74, 3.79], [10.54, 8.95, 4.22], [1.44, 5.95, 1.56], [6.1, 7.18, 6.75], [7.41, 2.02, 8.2], [3.84, 1.47, 8.81], [1.68, 3.28, 7.36], [10.06, 9.7, 9.3], [7.35, 4.32, 10.74], [5.71, 10.13, 8.7], [10.76, 4.32, 9.96], [8.88, 6.53, 5.49], [1.3, 6.92, 6.85], [2.52, 1.71, 1.27], [3.31, 4.49, 4.41], [6.83, 8.64, 3.93], [0.06, 5.05, 4.22], [1.9, 10.44, 7.48], [4.31, 6.74, 9.36], [1.56, 9.67, 1.58], [7.04, 7.85, 10.47], [7.86, 0.65, 10.9], [0.63, 1.42, 4.21], [8.14, 0.71, 3.3]], "O": [[6.62, 10.9, 4.36], [1.83, 5.01, 6.14], [0.49, 6.27, 10.68], [3.65, 10.4, 8.6], [6.61, 9.91, 10.62], [1.87, 10.98, 5.33], [10.81, 3.13, 3.13], [3.85, 10.07, 3.99], [8.77, 8.04, 9.27], [9.32, 4.37, 0.99], [1.13, 0.64, 2.33], [5.63, 8.23, 2.37], [2.06, 3.95, 1.09], [8.64, 7.59, 1.07], [6.39, 0.62, 1.52], [4.19, 1.95, 2.61], [4.82, 7.95, 11.05], [8.05, 6.47, 7.36], [9.77, 4.53, 5.77], [6.23, 5.96, 10.25], [4.71, 5.14, 2.96], [6.47, 3.8, 7.79], [6.72, 6.61, 4.88], [3.23, 10.72, 0.87], [2.46, 2.59, 4.62], [8.16, 9.73, 2.52], [5.86, 1.09, 9.21], [8.15, 2.55, 10.08], [7.15, 10.82, 7.01], [10.94, 7.06, 5.2], [5.14, 4.11, 5.46], [5.68, 9.04, 5.81], [9.01, 1.51, 1.62], [10.92, 9.88, 7.34], [10.64, 9.06, 2.1], [5.82, 8.1, 8.55], [10.56, 3.49, 8.07], [4.87, 0.64, 6.22], [9.25, 10.09, 0.16], [2.29, 7.33, 8.92], [0.15, 2.33, 5.99], [0.04, 2.59, 0.09], [8.91, 0.3, 8.78], [4.68, 5.77, 7.45], [1.78, 4.2, 9.37], [1.89, 1.36, 8.1], [2.17, 7.76, 0.72], [7.15, 5.55, 1.68], [3.86, 3.25, 7.62], [8.97, 5.39, 9.61], [1.53, 8.93, 3.65], [9.89, 0.1, 4.56], [0.73, 9.08, 10.21], [8.69, 2.14, 6.54], [6.87, 2.64, 3.33], [5.78, 3.36, 0.68], [1.91, 5.64, 3.5], [2.46, 8.64, 6.15], [8.67, 5.37, 3.68], [8.66, 8.6, 5.04], [3.39, 2.5, 10.59], [10.66, 6.71, 8.02], [10.61, 6.24, 2.42], [3.68, 5.35, 10.82]], "Si": [[1.39, 7.59, 10.28], [9.97, 3.17, 6.61], [2.53, 9.55, 4.76], [5.08, 4.19, 7.1], [6.03, 10.64, 5.84], [9.18, 9.12, 1.43], [2.77, 4.02, 10.66], [9.16, 6.61, 8.55]]}}, "density": {"method": "The volume that VASP's r²SCAN+rVV10 gave after the learned potential's quench.", "known_error": "It was 4% from the measured density (root mean square) in 45 oxide glasses and dense films.", "g_per_cm3": 5.75}, "thermal_conductivity": {"method": "Calculated by the harmonic theory of Allen and Feldman, in r²SCAN+rVV10 without spin, by our plane-wave PAW DFT code. That relaxed the cell's atoms again at its volume, to 0.003 eV/Å, and found its force constants by perturbation theory, at 500 eV and Γ. They were interpolated to 4×4×4 wavevectors, with the long-ranged forces of the Born charges. A mode's diffusivity sums its couplings to the others by the heat flux, and we gave that sum's delta function a Gaussian's standard deviation of 1 meV, which is four spacings of the lower half of the modes. The modes have Bose–Einstein statistics, and the structure is frozen at every temperature. Anharmonicity, the long free paths of sound waves, any electrons' heat and a film's interfaces are left out.", "known_error": "It usually reads low, and it failed its check on films. For about 55 bulk oxide glasses at room temperature, it gave a median 0.8 of the measured value, and 0.65 to 1.1 for eight in ten. About a quarter of those were measured as diffusivities, which we multiplied by our own heat capacities. For 19 oxide and nitride films the median was 0.8 too, but that range was 0.5 to 1.6, and it predicted the changes between one laboratory's films no better than assuming none. In–Zn and In–Ga–Zn oxides read 0.45 to 0.75, and no oxide of Hf or Zr could be checked. Other temperatures are nearly unchecked, and the cold values can be much lower still, as Si₃N₄'s was at 100 K.", "at_300_k_w_per_m_k": 0.654, "along_x_y_and_z_at_300_k_w_per_m_k": [0.646, 0.673, 0.642], "by_temperature_w_per_m_k": {"100 K": 0.387, "150 K": 0.497, "200 K": 0.57, "250 K": 0.619, "300 K": 0.654, "400 K": 0.696, "500 K": 0.72, "600 K": 0.734}}, "dielectric_response": {"method": "Perturbation theory in r²SCAN+rVV10 by our DFT code, on a shifted 2×2×2 mesh, with the ions' part from the harmonic modes at Γ. One soft mode can dominate that part in a cell.", "known_error": "These weren't themselves checked against measurements. In 356 oxide cells both constants were a median 2% above those of a method in VASP, whose static constant erred by about 25% against measured oxides. That one was 1.6 to 1.8 times too high for five of nine films with much La or Zr, and only 0.4 to 0.6 of the four highest measured constants, those of Nb₂O₅, SrTa₂O₆, LaLuO₃ and a bismuth borate.", "electronic_dielectric_constant": 3.76, "static_dielectric_constant": 12.4, "mean_born_charges_e": {"Ge": 3.33, "In": 3.26, "O": -1.98, "Si": 3.19}}, "run_times": ["r²SCAN+rVV10 relaxation, perturbation theory with a field and Allen–Feldman sums in our DFT code (103 atoms): 573 s on 16 vCPUs (AMD EPYC)."]}